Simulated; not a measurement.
{"material": "ZrO2 with Ce on 25% of the cation sites, stress-free", "series": ["ZrO2 with n Ce on cation sites, in a cell of 32 formula units, stress-free: the number n changes", "Fluorite oxides with 8 Ce on cation sites, in a cell of 32 formula units, stress-free: the host changes", "ZrO2 with 8 X on cation sites, in a cell of 32 formula units, stress-free: the element X changes"], "method": "Plane-wave PAW DFT in our DFT code, with static nuclei, in a neutral periodic cell of 32 formula units, Zr24Ce8O64. Structures were searched with the learned potential PET-MAD, which also proposed the steps, and relaxed on r²SCAN+rVV10's forces at the k-point (¼, ¼, ¼). Values in r²SCAN, PBEsol and LDA are each relaxed again in that functional, on its own lattice, and HSE06's are single points on the r²SCAN+rVV10 structures. Energies, gaps and charges are taken on four k-points that include Γ, after a search for lower electronic states, which also tries spin in the main method, and in the others if the gap is narrow. A gap is between the last filled and the first empty level there, a defect's included. The smooth cutoff is centred at 570 eV, or 510 eV in HSE06. The cell's edges are free and its angles held. The polar phase's long axis is a, its polar and spacer layers alternate along b, and its polar axis is c. Space groups are those of the pure oxides. The starting state was tested for a plateau by relaxing its atoms further, towards 0.001 eV/Å, and then its cell if they moved, and any fall of over 0.5 meV per formula unit was kept. The reversed states and any minimum on a route weren't tested so. The cations are in one fixed quasi-random arrangement. Coordinations are Hoppe's effective ones, with their weighted bond lengths. The dopants' and vacancies' sites aren't searched again in the reversed state, so it can differ in energy. Uniform reversal is a climbing elastic band on which the rows of anions along c are held in step, as is the ions' net shift along a and b. The atoms are otherwise free. A barrier is its top over the starting state. That top wasn't tested for a second unstable direction, so a lower way may lie beside it. The polarisation is half the charge that a reversal moves along c, by Berry phases. Those phases, and the images' and the reversed state's energies, are at (¼, ¼, ¼). The steepest slope is the field along c at which the band's own path would run downhill throughout. Nothing is relaxed in a field, so it only estimates the intrinsic coercive field. Real films switch by nuclei and moving walls, at lower fields. The free path holds no atoms, and its barrier depends on the cell's size. It was searched with PET-MAD, on which its way between the saddles rests. The other methods have only the saddle that is highest in the main one.", "known_errors": ["The checks against measurements give mean differences, for r²SCAN+rVV10 unless another method is named. Our marks were set beforehand. A value's is in brackets, and changes between compositions or stresses have to be within 50% of their size, with 80% going the right way.", "The polarisation by the tetragonal route, against spontaneous ones inferred from Y-doped HfO2 films: 12% off on 3 values (mark 20%). This met our marks.", "That polarisation, against √3 times the remanent one of (111) HfO2 films with Ce, Y or Zr: 2.1 times as large on 5 values (mark 20%); the changes are 46% off; 2 of 2 go the right way. This missed our marks. A remanent value counts only the part of a film that is polar and switches.", "The steepest slope of a uniform reversal's energy against its polarisation, on the route where it's least, against the coercive fields along c of (111) HfO2 films with Ce, Y or Zr: 7.7 times as large on 5 values (mark 50%). This missed our marks. Films switch by nuclei and moving walls.", "Barriers have no measured values. Other dopants weren't checked, nor the effects of vacancies or strain.", "VASP's r²SCAN+rVV10 differs by 4% on 22 barriers (of 74 meV per formula unit on average).", "In undoped crystals, on 24 barriers (of 106 meV per formula unit on average), the differences from the RPA are 5% for r²SCAN+rVV10, 7% for r²SCAN, 5% for PBEsol, 9% for LDA and 12% for HSE06.", "The free path is searched twice, the second time harder, and the lower sound one is kept. ", "Our DFT code warns that the Berry phases' mesh is coarse, but 2×2×4 k-points changed 15 polarisations by 0.3% at most.", "Another quasi-random arrangement of the dopants changed 48 uniform barriers by 11% on average, and 37 meV per formula unit at most."], "doubts": ["Some of these results are doubtful; see the notes after them."], "starting_state": {"r²SCAN+rVV10": {"a_b_c_A": [5.328, 5.173, 5.196], "volume_per_cation_site_A3": 35.81, "by_element": {"Ce": {"coordination": 6.9, "bond_A": 2.284, "bader_charge_e": 2.41}, "Zr": {"coordination": 6.6, "bond_A": 2.153, "bader_charge_e": 2.69}, "O": {"coordination": 3.3, "bond_A": 2.177, "bader_charge_e": -1.31}}, "mean_anion_shifts_from_fluorite_A": {"tetragonal_along_a": 0.31, "polar_along_c": 0.209, "antipolar_along_c": 0.206}}, "gap_eV": {"r²SCAN+rVV10": 2.24, "HSE06": 3.76}}, "uniform_reversal": {"by the tetragonal structure": {"motion": "The threefold oxygens go back through their fluorite sites, and the same layers end polar.", "barrier_meV_per_formula_unit": {"r²SCAN+rVV10": 2.8, "r²SCAN": 4.3, "PBEsol": 1.2, "HSE06": 4.0}, "polarisation_uC_per_cm2": {"r²SCAN+rVV10": 36.0, "r²SCAN": 35.1, "PBEsol": 34.2}, "steepest_slope_as_a_field_there_and_back_MV_per_cm": {"r²SCAN+rVV10": [4.4, 5.4], "r²SCAN": [3.1, 4.1], "PBEsol": [4.6, 5.5]}, "reversed_state's_energy_meV_per_formula_unit": {"r²SCAN+rVV10": -3.5, "r²SCAN": -3.7, "PBEsol": -3.3}, "r²SCAN+rVV10": {"tetragonal_minimum": "yes", "note": "A structure on the way lies below both polar states, so they're only metastable against it.", "anions'_mean_travel_against_the_cations_A": 0.41, "effective_charge_of_an_anion_over_that_travel_e": -1.96, "images": {"charge_switched_uC_per_cm2": [0.0, 5.0, 10.8, 16.0, 22.3, 29.8, 38.0, 45.1, 51.7, 57.5, 62.7, 67.4, 72.0], "energy_meV_per_formula_unit": [0.0, 1.2, 2.9, 1.7, -3.9, -12.6, -17.1, -13.9, -7.7, -3.1, -1.8, -2.6, -3.5], "largest_force_left_eV_per_A": 0.04}}, "top": {"r²SCAN+rVV10": {"a_b_c_A": [5.312, 5.177, 5.193], "volume_per_cation_site_A3": 35.71, "by_element": {"Ce": {"coordination": 7.2, "bond_A": 2.294, "bader_charge_e": 2.41}, "Zr": {"coordination": 6.4, "bond_A": 2.148, "bader_charge_e": 2.69}, "O": {"coordination": 3.3, "bond_A": 2.178, "bader_charge_e": -1.31}}, "mean_anion_shifts_from_fluorite_A": {"tetragonal_along_a": 0.283, "polar_along_c": 0.142, "antipolar_along_c": 0.125}}, "gap_eV": {"r²SCAN+rVV10": 2.33, "HSE06": 3.83}}}, "with the layers changing roles": {"motion": "The spacer layers turn polar as the polar ones turn into spacers. Halfway is the Pbcn structure, or the tetragonal one where the antipolar shift vanishes.", "no_band_to_a_reversed_state": "In r²SCAN+rVV10 the reversed state relaxed to a structure nearer to the tetragonal phase. It ended 0.12 Å rms from the pure tetragonal phase, with 0 atoms over 0.7 Å from its sites, and 7% of the way to the polar phase."}, "across the cation planes": {"motion": "The threefold oxygens go on through a plane of cations, by the Pbcm structure. That moves charge the opposite way to the other two routes.", "no_band_to_a_reversed_state": "In r²SCAN+rVV10 the reversed state relaxed to a structure nearer to the tetragonal phase. It ended 0.11 Å rms from the pure tetragonal phase, with 0 atoms over 0.7 Å from its sites, and 6% of the way to the polar phase."}}, "lowest_free_path_found": {"search": "PET-MAD relaxed 6 paths, towards 1 reversed state. The one that was kept, by its r²SCAN+rVV10 top, began as the route by the tetragonal structure, taken as a moving front. It has 2 high summits in PET-MAD, of which r²SCAN+rVV10 refined 1.", "barrier_meV_per_formula_unit": {"r²SCAN+rVV10": 1.5, "r²SCAN": 2.9, "PBEsol": 0.3, "HSE06": 3.2}, "note": "Its rows of oxygen are in step at its top, as at a saddle of uniform reversal, though a single atom can lead the motion there.", "r²SCAN+rVV10": {"barrier_eV_per_cell": 0.05, "rows_of_oxygen_at_the_top": {"under a fifth of the way": 5, "on their way": 3, "over four fifths of the way": 0}}, "top": {"r²SCAN+rVV10": {"a_b_c_A": [5.31, 5.175, 5.196], "volume_per_cation_site_A3": 35.69, "by_element": {"Ce": {"coordination": 7.2, "bond_A": 2.296, "bader_charge_e": 2.41}, "Zr": {"coordination": 6.5, "bond_A": 2.15, "bader_charge_e": 2.69}, "O": {"coordination": 3.3, "bond_A": 2.18, "bader_charge_e": -1.31}}, "mean_anion_shifts_from_fluorite_A": {"tetragonal_along_a": 0.281, "polar_along_c": 0.146, "antipolar_along_c": 0.13}}, "gap_eV": {"r²SCAN+rVV10": 2.33, "HSE06": 3.83}}}, "changes": {"from": "ZrO2, stress-free", "the barrier to uniform reversal by the tetragonal structure, in meV per formula unit": {"r²SCAN+rVV10": -39.4, "r²SCAN": -36.5, "PBEsol": -40.3, "HSE06": -37.1, "methods_agree_on_the_sign": "yes among these, but the polar phase isn't kept in LDA"}, "the barrier on the lowest free path found, in meV per formula unit": {"r²SCAN+rVV10": -40.7, "r²SCAN": -37.9, "PBEsol": -41.3, "HSE06": -37.7, "methods_agree_on_the_sign": "yes among these, but the polar phase isn't kept in LDA"}, "the polarisation that reverses by the tetragonal structure, in μC/cm²": {"r²SCAN+rVV10": -17.7, "r²SCAN": -16.6, "PBEsol": -20.3, "methods_agree_on_the_sign": "yes among these, but the polar phase isn't kept in LDA"}}, "r²SCAN+rVV10_structure_at_the_top_by_the_tetragonal_structure": {"cell_A": [[10.625, 0.0, 0.0], [0.0, 10.354, 0.0], [0.0, 0.0, 10.387]], "fractional_positions": {"Ce": "0.0094 0.0031 0.0086; 0.2410 0.5003 0.2581; 0.4914 0.2450 0.2553; 0.4994 0.5027 0.5138; 0.4955 0.7553 0.7617; 0.7457 0.4980 0.2614; 0.7505 0.4961 0.7626; 0.7525 0.7514 0.0117", "Zr": "0.0122 0.0049 0.4997; 0.9905 0.2497 0.2540; 0.9887 0.2456 0.7479; 0.0122 0.5094 0.9988; 0.0046 0.5048 0.5066; 0.9934 0.7443 0.2576; 0.9910 0.7481 0.7506; 0.2427 0.0044 0.2523; 0.2350 0.0095 0.7503; 0.2587 0.2451 0.9938; 0.2556 0.2448 0.5026; 0.2356 0.5106 0.7526; 0.2610 0.7449 0.0075; 0.2586 0.7517 0.5063; 0.5112 0.0087 0.0020; 0.5068 0.0033 0.5027; 0.4883 0.2404 0.7533; 0.5011 0.4983 0.0046; 0.4924 0.7456 0.2528; 0.7416 0.0053 0.2547; 0.7428 0.0062 0.7474; 0.7602 0.2438 0.0018; 0.7604 0.2369 0.5006; 0.7590 0.7484 0.5048", "O": "0.1469 0.1408 0.1317; 0.1049 0.1347 0.3775; 0.1404 0.1404 0.6283; 0.1112 0.1455 0.8738; 0.0786 0.3934 0.1553; 0.1424 0.3838 0.4174; 0.0796 0.4029 0.6681; 0.1682 0.4013 0.9134; 0.1357 0.6412 0.1242; 0.1062 0.6362 0.3840; 0.1392 0.6407 0.6278; 0.1091 0.6381 0.8750; 0.0923 0.8931 0.1720; 0.1743 0.9011 0.4162; 0.0802 0.9000 0.6603; 0.1696 0.8919 0.9040; 0.3873 0.1027 0.1258; 0.3540 0.1151 0.3838; 0.3922 0.1200 0.6268; 0.3562 0.1131 0.8755; 0.3397 0.3586 0.1354; 0.3829 0.3677 0.3927; 0.3318 0.3631 0.6495; 0.4146 0.3536 0.8991; 0.3936 0.6173 0.1310; 0.3580 0.6306 0.3837; 0.3769 0.6211 0.6383; 0.3532 0.6114 0.8888; 0.3316 0.8495 0.1676; 0.4237 0.8604 0.4068; 0.3328 0.8707 0.6519; 0.4107 0.8596 0.9236; 0.6462 0.1287 0.1247; 0.6118 0.1195 0.3814; 0.6459 0.1395 0.6312; 0.6038 0.1355 0.8786; 0.5849 0.3942 0.1525; 0.6440 0.3681 0.4074; 0.5859 0.3864 0.6683; 0.6606 0.3866 0.9202; 0.6314 0.6357 0.1349; 0.6103 0.6366 0.3813; 0.6417 0.6388 0.6290; 0.6065 0.6238 0.8870; 0.5903 0.8901 0.1498; 0.6736 0.8879 0.4002; 0.5905 0.9026 0.6462; 0.6523 0.8945 0.8900; 0.8897 0.1213 0.1366; 0.8588 0.1141 0.3807; 0.8938 0.1103 0.6285; 0.8529 0.1235 0.8737; 0.8397 0.3538 0.1437; 0.9001 0.3664 0.3928; 0.8449 0.3524 0.6369; 0.9129 0.3639 0.8943; 0.8963 0.6175 0.1363; 0.8637 0.6218 0.3906; 0.8960 0.6193 0.6327; 0.8712 0.6179 0.8868; 0.8484 0.8677 0.1623; 0.9246 0.8564 0.4122; 0.8301 0.8554 0.6571; 0.9077 0.8636 0.8937"}}, "notes_on_the_results": {"doubts": ["The cell that is listed as the polar phase is strongly distorted, and lies 29% of the way to the tetragonal phase. The other energies count from it.", "In LDA, the polar phase relaxed to a structure nearer to the tetragonal phase. It ended 0.13 Å rms from the pure tetragonal phase, with 0 atoms over 0.7 Å from its sites, and 9% of the way to the polar phase.", "In r²SCAN+rVV10 the band by the tetragonal structure passes through a structure 14 meV per formula unit below both polar states. The barrier that is given counts from the start, and the climb out of that structure is larger."]}, "run_times": ["tighter r²SCAN+rVV10 relaxations of the phases in our DFT code, 9 runs (96 atoms): 48 to 198 s each on 8 vCPUs (AMD EPYC, Intel Xeon).", "one route's r²SCAN+rVV10 relaxations and elastic bands in our DFT code, with starts and steps from PET-MAD, 3 runs (96 atoms): 281 to 766 s each on 8 vCPUs (AMD EPYC).", "a search for paths with PET-MAD, and its r²SCAN+rVV10 saddles in our DFT code, 2 runs (96 atoms): 262 to 564 s each on 16 vCPUs (AMD EPYC).", "r²SCAN+rVV10 single points in our DFT code, with a search for lower electronic states and Bader charges (96 atoms): 445 s on 16 vCPUs (AMD EPYC).", "the phases, bands and saddle relaxed again in r²SCAN, in our DFT code, with steps from PET-MAD (96 atoms): 645 s on 8 vCPUs (AMD EPYC).", "tighter r²SCAN relaxations of the phases in our DFT code (96 atoms): 184 s on 8 vCPUs (AMD EPYC).", "r²SCAN single points in our DFT code, with a search for lower electronic states (96 atoms): 242 s on 16 vCPUs (AMD EPYC).", "the phases, bands and saddle relaxed again in PBEsol, in our DFT code, with steps from PET-MAD (96 atoms): 589 s on 8 vCPUs (AMD EPYC).", "tighter PBEsol relaxations of the phases in our DFT code (96 atoms): 117 s on 8 vCPUs (AMD EPYC).", "PBEsol single points in our DFT code, with a search for lower electronic states (96 atoms): 159 s on 16 vCPUs (AMD EPYC).", "the phases, bands and saddle relaxed again in LDA, in our DFT code, with steps from PET-MAD (96 atoms): 248 s on 8 vCPUs (AMD EPYC).", "tighter LDA relaxations of the phases in our DFT code (96 atoms): 262 s on 8 vCPUs (Intel Xeon).", "LDA single points in our DFT code, with a search for lower electronic states (96 atoms): 39 s on 16 vCPUs (AMD EPYC).", "HSE06 single points in our DFT code, with a search for lower electronic states (96 atoms): 55 s on one H200.", "r²SCAN+rVV10 single points in our DFT code, with a search for lower electronic states and Berry phases (96 atoms): 418 s on 16 vCPUs (AMD EPYC).", "r²SCAN single points in our DFT code, with a search for lower electronic states and Berry phases (96 atoms): 290 s on 16 vCPUs (AMD EPYC).", "PBEsol single points in our DFT code, with a search for lower electronic states and Berry phases (96 atoms): 212 s on 16 vCPUs (AMD EPYC).", "r²SCAN+rVV10 single points in our DFT code, with a search for lower electronic states, 2 runs (96 atoms): 104 to 119 s each on 16 vCPUs (AMD EPYC)."]}